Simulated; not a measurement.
{"material": "monolayer SnS on Nb(100)", "family": "contacts to monolayer semiconductors", "design": {"channel": "SnS", "contact": "Nb", "face": "(100)"}, "system": "monolayer SnS on Nb(100)", "channel": "SnS", "contact": "Nb", "contact_structure": "bcc", "contact_face": "(100)", "method": "One unstrained sheet on a slab of the contact, relaxed in r²SCAN+rVV10 by our DFT code, with 0.1 eV of Gaussian smearing, from a structure that the learned potential PET-MAD had chosen and relaxed. The free sheet's HSE06 band edges, with spin–orbit shifts from r²SCAN in VASP, are placed by the electrostatic potential at the sheet's innermost atoms. The values are the cells' weighted mean.", "check_against_measurements": {"summary": "Against published spectra of 18 monolayers on clean conductors (such as those of Bruix et al.), hole barriers were 0.20 eV off (root mean square, and 0.64 at worst), and the change from one channel to another 0.13 eV off, while three monolayer transistors' electron barriers (Xing et al. and Liu et al.) were 0.16 to 0.63 eV under the calculated ones. The change from one contact to another is much less sure: in those spectra it was 0.23 eV off, no better than predicting no change (0.20), and in devices, mostly of thicker flakes that were calculated as one sheet, it was 0.34 eV off against 0.42, a gain that rests on one laboratory's series, with only 5 of 14 large calculated changes measured at half their size or more. One more measured contact gave no result, as its relaxation didn't settle. A later comparison, with one spectrum each of MoSSe, WSSe, PtTe₂, phosphorene, arsenene and PbI₂ (such as that of Sakano et al.), was worse: their hole barriers were 0.38 eV off (0.73 for phosphorene), and a change of channel 0.41 eV, against 0.73 for predicting none. Beyond those, only the dichalcogenides of Mo and W, PtSe₂, InSe and GaSe were compared. The other properties, the metallic compounds and most of the other contacts weren't.", "properties": {"electron barrier": {"bar": "missed, with an error of 0.23 eV in a change of contact in spectra, against 0.20 for predicting no change, though it met the bar in devices and, over all the spectra, for a change of channel", "least_change_taken_as_resolved": "0.45 eV"}, "hole barrier": {"bar": "missed, with an error of 0.23 eV in a change of contact in spectra, against 0.20 for predicting no change, though it met the bar in devices and, over all the spectra, for a change of channel", "least_change_taken_as_resolved": "0.45 eV"}}, "failed": {"a barrier's change between two contacts, against spectra": "an error in a change of 0.23 eV, against a bar of 0.40 and 0.20 for predicting no change, though it beat that against devices"}}, "limits": "This is an ideal, clean and static contact to an undoped sheet, unlike a metal that is evaporated straight onto one. The free sheet's edges are moved rigidly, which leaves out the contact's screening of the gap and the mixing of their states. Barriers read from transistors can be far lower. Only pure Fe, Co and Ni have spin, and no charge density wave is looked for, though a contact's free top layer can relax into one. The sheet can shift one thin slab's work function by up to about 0.3 eV.", "caution": "Some of these results are doubtful; see the notes after them.", "definitions": "The electron barrier is the sheet's conduction edge less the Fermi level, and the hole barrier the Fermi level less its valence edge. The spacing is between the two facing planes of atoms. The work of separation parts the two without letting either relax.", "free_sheet": {"structure": "puckered", "lattice_A": [3.959, 4.351], "ionisation_energy_eV": 5.134, "electron_affinity_eV": 2.996}, "values": {"electron_barrier_eV": 0.952, "hole_barrier_eV": 1.185, "work_function_of_slab_underside_eV": 3.652, "vacuum_level_change_on_adding_sheet_eV": 0.896, "rigid_work_of_separation_J_per_m2": 4.472, "spacing_between_outer_planes_A": 1.784}, "cells": [{"contact_thickness": "5 planes", "contact_strains": [0.0061, -0.0143], "area_A2": 172.26, "weight": 0.5, "values": {"electron_barrier_eV": 0.962, "hole_barrier_eV": 1.176, "work_function_of_slab_underside_eV": 3.642, "vacuum_level_change_on_adding_sheet_eV": 0.919, "rigid_work_of_separation_J_per_m2": 4.418, "spacing_between_outer_planes_A": 1.782}, "largest_force_eV_per_A": 0.038, "structure_from_learned_potential": {"cell_A": [[-7.919, 8.701, 0.0], [-11.878, -8.701, 0.0], [0.0, 0.0, 26.255]], "symbols": ["Sn", "Sn", "S", "S", "Sn", "Sn", "S", "S", "Sn", "Sn", "S", "S", "Sn", "Sn", "S", "S", "Sn", "Sn", "S", "S", "Sn", "Sn", "S", "S", "Sn", "Sn", "S", "S", "Sn", "Sn", "S", "S", "Sn", "Sn", "S", "S", "Sn", "Sn", "S", "S", "Nb", "Nb", "Nb", "Nb", "Nb", "Nb", "Nb", "Nb", "Nb", "Nb", "Nb", "Nb", "Nb", "Nb", "Nb", "Nb", "Nb", "Nb", "Nb", "Nb", "Nb", "Nb", "Nb", "Nb", "Nb", "Nb", "Nb", "Nb", "Nb", "Nb", "Nb", "Nb", "Nb", "Nb", "Nb", "Nb", "Nb", "Nb", "Nb", "Nb", "Nb", "Nb", "Nb", "Nb", "Nb", "Nb", "Nb", "Nb", "Nb", "Nb", "Nb", "Nb", "Nb", "Nb", "Nb", "Nb", "Nb", "Nb", "Nb", "Nb", "Nb", "Nb", "Nb", "Nb", "Nb", "Nb", "Nb", "Nb", "Nb", "Nb", "Nb", "Nb", "Nb", "Nb", "Nb", "Nb", "Nb", "Nb", "Nb", "Nb"], "positions_A": [[-25.227, 4.614, 15.565], [-21.809, 6.759, 18.433], [-23.901, 5.692, 19.255], [-22.377, 6.244, 15.583], [-18.99, 1.844, 15.251], [-17.353, 3.003, 18.239], [-19.482, 1.618, 17.849], [-16.622, 2.427, 15.623], [-18.933, 5.256, 15.088], [-17.272, 6.999, 18.854], [-18.698, 5.139, 17.637], [-17.766, 8.767, 17.051], [-19.376, 8.44, 15.046], [-17.856, 11.497, 18.16], [-19.776, 10.254, 19.195], [-18.616, 11.71, 15.368], [-14.8, 0.018, 15.584], [-13.81, 2.715, 18.275], [-15.102, 0.369, 18.046], [-13.594, 2.71, 15.49], [-15.696, 5.745, 15.144], [-13.341, 7.803, 18.372], [-15.245, 6.011, 17.666], [-12.766, 7.924, 15.548], [-16.149, 8.936, 15.046], [-13.48, 11.508, 18.404], [-15.032, 9.554, 18.819], [-13.149, 10.804, 15.524], [-12.38, 5.467, 15.621], [-9.649, 7.019, 17.954], [-11.405, 5.106, 17.999], [-9.323, 6.702, 14.423], [-9.973, 9.511, 15.589], [-9.63, 12.0, 18.281], [-11.315, 10.19, 18.715], [-10.062, 12.028, 15.558], [-8.269, 3.493, 15.328], [-5.825, 6.8, 17.796], [-7.82, 5.636, 18.842], [-6.028, 7.396, 14.359], [-5.946, -4.475, 13.58], [-9.132, -4.939, 13.534], [-12.57, -5.315, 13.543], [-0.065, -0.075, 13.443], [-3.307, -0.646, 13.522], [-6.291, -1.118, 13.525], [-9.617, -1.651, 13.253], [-13.002, -2.133, 13.558], [-15.976, -2.619, 13.525], [-3.699, 2.759, 13.686], [-6.676, 2.095, 13.518], [-10.136, 1.688, 13.386], [-13.35, 1.232, 13.54], [-16.656, 0.676, 13.577], [-7.376, 5.487, 13.439], [-10.583, 4.761, 13.537], [-15.233, 2.447, 11.858], [-10.552, -6.772, 11.893], [-1.894, 1.366, 11.923], [-9.293, 6.772, 11.78], [-4.563, -2.484, 11.87], [-7.761, -3.016, 11.833], [-11.034, -3.539, 11.837], [-14.246, -4.043, 11.84], [-5.513, 4.088, 11.902], [-5.038, 0.806, 11.835], [-8.235, 0.268, 11.82], [-11.533, -0.268, 11.827], [-14.741, -0.77, 11.88], [-17.927, -1.333, 11.772], [-8.731, 3.521, 11.879], [-12.007, 2.996, 11.822], [-16.58, 0.544, 10.171], [0.0, 0.0, 10.171], [-3.217, -0.544, 10.171], [-10.641, 4.894, 10.171], [-5.939, -4.351, 10.171], [-9.156, -4.894, 10.171], [-12.373, -5.438, 10.171], [-3.712, 2.719, 10.171], [-6.929, 2.175, 10.171], [-6.434, -1.088, 10.171], [-9.651, -1.632, 10.171], [-12.868, -2.175, 10.171], [-16.085, -2.719, 10.171], [-7.424, 5.438, 10.171], [-10.146, 1.632, 10.171], [-13.363, 1.088, 10.171], [-17.941, -1.36, 8.479], [-9.28, 6.798, 8.479], [-4.578, -2.447, 8.479], [-12.002, 2.991, 8.479], [-15.219, 2.447, 8.479], [-10.517, -6.798, 8.479], [-1.856, 1.36, 8.479], [-5.073, 0.816, 8.479], [-8.29, 0.272, 8.479], [-7.795, -2.991, 8.479], [-11.012, -3.535, 8.479], [-14.229, -4.079, 8.479], [-5.568, 4.079, 8.479], [-8.785, 3.535, 8.479], [-11.507, -0.272, 8.479], [-14.724, -0.816, 8.479], [-7.424, 5.438, 7.0], [-10.641, 4.894, 7.0], [-5.939, -4.351, 7.0], [-13.363, 1.088, 7.0], [-16.58, 0.544, 7.0], [0.0, 0.0, 7.0], [-3.217, -0.544, 7.0], [-6.434, -1.088, 7.0], [-9.651, -1.632, 7.0], [-9.156, -4.894, 7.0], [-12.373, -5.438, 7.0], [-3.712, 2.719, 7.0], [-6.929, 2.175, 7.0], [-10.146, 1.632, 7.0], [-12.868, -2.175, 7.0], [-16.085, -2.719, 7.0]]}, "structure_after_dft": {"cell_A": [[-7.919, 8.701, 0.0], [-11.878, -8.701, 0.0], [0.0, 0.0, 26.255]], "symbols": ["Sn", "Sn", "S", "S", "Sn", "Sn", "S", "S", "Sn", "Sn", "S", "S", "Sn", "Sn", "S", "S", "Sn", "Sn", "S", "S", "Sn", "Sn", "S", "S", "Sn", "Sn", "S", "S", "Sn", "Sn", "S", "S", "Sn", "Sn", "S", "S", "Sn", "Sn", "S", "S", "Nb", "Nb", "Nb", "Nb", "Nb", "Nb", "Nb", "Nb", "Nb", "Nb", "Nb", "Nb", "Nb", "Nb", "Nb", "Nb", "Nb", "Nb", "Nb", "Nb", "Nb", "Nb", "Nb", "Nb", "Nb", "Nb", "Nb", "Nb", "Nb", "Nb", "Nb", "Nb", "Nb", "Nb", "Nb", "Nb", "Nb", "Nb", "Nb", "Nb", "Nb", "Nb", "Nb", "Nb", "Nb", "Nb", "Nb", "Nb", "Nb", "Nb", "Nb", "Nb", "Nb", "Nb", "Nb", "Nb", "Nb", "Nb", "Nb", "Nb", "Nb", "Nb", "Nb", "Nb", "Nb", "Nb", "Nb", "Nb", "Nb", "Nb", "Nb", "Nb", "Nb", "Nb", "Nb", "Nb", "Nb", "Nb", "Nb", "Nb"], "positions_A": [[-25.249, 4.59, 15.567], [-21.921, 6.801, 18.499], [-23.979, 5.751, 19.371], [-22.411, 6.205, 15.65], [-18.98, 1.893, 15.256], [-17.381, 3.11, 18.227], [-19.414, 1.558, 17.866], [-16.621, 2.429, 15.64], [-18.954, 5.243, 15.038], [-17.414, 6.99, 18.779], [-18.881, 5.133, 17.59], [-17.814, 8.787, 16.971], [-19.433, 8.422, 15.018], [-17.942, 11.478, 18.199], [-19.859, 10.175, 19.146], [-18.62, 11.728, 15.378], [-14.793, -0.067, 15.518], [-13.901, 2.652, 18.293], [-15.226, 0.354, 17.957], [-13.605, 2.718, 15.534], [-15.739, 5.763, 15.091], [-13.462, 7.694, 18.365], [-15.394, 5.912, 17.624], [-12.812, 7.923, 15.625], [-16.18, 8.932, 15.005], [-13.319, 11.369, 18.365], [-15.073, 9.578, 18.438], [-13.167, 10.787, 15.512], [-12.431, 5.506, 15.531], [-9.532, 6.857, 17.612], [-11.456, 5.152, 17.896], [-9.349, 6.665, 14.453], [-9.972, 9.577, 15.457], [-9.586, 11.776, 18.35], [-11.234, 9.843, 18.468], [-10.048, 12.043, 15.628], [-8.327, 3.481, 15.195], [-5.899, 6.696, 17.837], [-7.893, 5.552, 18.891], [-6.015, 7.425, 14.408], [-5.989, -4.528, 13.588], [-9.129, -4.956, 13.48], [-12.642, -5.345, 13.53], [-0.077, -0.08, 13.468], [-3.37, -0.68, 13.515], [-6.301, -1.112, 13.458], [-9.659, -1.64, 13.197], [-13.044, -2.165, 13.481], [-15.966, -2.637, 13.506], [-3.729, 2.796, 13.686], [-6.661, 2.075, 13.482], [-10.175, 1.681, 13.334], [-13.383, 1.294, 13.562], [-16.677, 0.701, 13.552], [-7.384, 5.518, 13.445], [-10.598, 4.751, 13.485], [-15.237, 2.442, 11.849], [-10.556, -6.779, 11.891], [-1.902, 1.354, 11.947], [-9.301, 6.776, 11.804], [-4.579, -2.489, 11.861], [-7.783, -3.016, 11.815], [-11.055, -3.542, 11.824], [-14.258, -4.052, 11.819], [-5.534, 4.096, 11.906], [-5.032, 0.795, 11.821], [-8.26, 0.25, 11.801], [-11.533, -0.266, 11.81], [-14.742, -0.771, 11.885], [-17.927, -1.328, 11.807], [-8.734, 3.518, 11.873], [-12.024, 2.998, 11.832], [-16.58, 0.544, 10.182], [0.0, 0.0, 10.182], [-3.217, -0.544, 10.182], [-10.641, 4.894, 10.182], [-5.939, -4.351, 10.182], [-9.156, -4.894, 10.182], [-12.373, -5.438, 10.182], [-3.712, 2.719, 10.182], [-6.929, 2.175, 10.182], [-6.434, -1.088, 10.182], [-9.651, -1.632, 10.182], [-12.868, -2.175, 10.182], [-16.085, -2.719, 10.182], [-7.424, 5.438, 10.182], [-10.146, 1.632, 10.182], [-13.363, 1.088, 10.182], [-17.941, -1.36, 8.512], [-9.28, 6.798, 8.512], [-4.578, -2.447, 8.512], [-12.002, 2.991, 8.512], [-15.219, 2.447, 8.512], [-10.517, -6.798, 8.512], [-1.856, 1.36, 8.512], [-5.073, 0.816, 8.512], [-8.29, 0.272, 8.512], [-7.795, -2.991, 8.512], [-11.012, -3.535, 8.512], [-14.229, -4.079, 8.512], [-5.568, 4.079, 8.512], [-8.785, 3.535, 8.512], [-11.507, -0.272, 8.512], [-14.724, -0.816, 8.512], [-7.424, 5.438, 7.065], [-10.641, 4.894, 7.065], [-5.939, -4.351, 7.065], [-13.363, 1.088, 7.065], [-16.58, 0.544, 7.065], [0.0, 0.0, 7.065], [-3.217, -0.544, 7.065], [-6.434, -1.088, 7.065], [-9.651, -1.632, 7.065], [-9.156, -4.894, 7.065], [-12.373, -5.438, 7.065], [-3.712, 2.719, 7.065], [-6.929, 2.175, 7.065], [-10.146, 1.632, 7.065], [-12.868, -2.175, 7.065], [-16.085, -2.719, 7.065]]}}, {"contact_thickness": "6 planes", "contact_strains": [0.0061, -0.0143], "area_A2": 172.26, "weight": 0.5, "values": {"electron_barrier_eV": 0.943, "hole_barrier_eV": 1.195, "work_function_of_slab_underside_eV": 3.663, "vacuum_level_change_on_adding_sheet_eV": 0.874, "rigid_work_of_separation_J_per_m2": 4.526, "spacing_between_outer_planes_A": 1.786}, "largest_force_eV_per_A": 0.016, "structure_from_learned_potential": {"cell_A": [[-7.919, 8.701, 0.0], [-11.878, -8.701, 0.0], [0.0, 0.0, 27.935]], "symbols": ["Sn", "Sn", "S", "S", "Sn", "Sn", "S", "S", "Sn", "Sn", "S", "S", "Sn", "Sn", "S", "S", "Sn", "Sn", "S", "S", "Sn", "Sn", "S", "S", "Sn", "Sn", "S", "S", "Sn", "Sn", "S", "S", "Sn", "Sn", "S", "S", "Sn", "Sn", "S", "S", "Nb", "Nb", "Nb", "Nb", "Nb", "Nb", "Nb", "Nb", "Nb", "Nb", "Nb", "Nb", "Nb", "Nb", "Nb", "Nb", "Nb", "Nb", "Nb", "Nb", "Nb", "Nb", "Nb", "Nb", "Nb", "Nb", "Nb", "Nb", "Nb", "Nb", "Nb", "Nb", "Nb", "Nb", "Nb", "Nb", "Nb", "Nb", "Nb", "Nb", "Nb", "Nb", "Nb", "Nb", "Nb", "Nb", "Nb", "Nb", "Nb", "Nb", "Nb", "Nb", "Nb", "Nb", "Nb", "Nb", "Nb", "Nb", "Nb", "Nb", "Nb", "Nb", "Nb", "Nb", "Nb", "Nb", "Nb", "Nb", "Nb", "Nb", "Nb", "Nb", "Nb", "Nb", "Nb", "Nb", "Nb", "Nb", "Nb", "Nb", "Nb", "Nb", "Nb", "Nb", "Nb", "Nb", "Nb", "Nb", "Nb", "Nb", "Nb", "Nb", "Nb", "Nb", "Nb", "Nb"], "positions_A": [[-25.23, 4.617, 17.256], [-21.818, 6.765, 20.12], [-23.914, 5.701, 20.935], [-22.382, 6.25, 17.262], [-18.989, 1.847, 16.923], [-17.359, 3.014, 19.92], [-19.485, 1.633, 19.526], [-16.621, 2.43, 17.3], [-18.934, 5.261, 16.769], [-17.258, 7.004, 20.538], [-18.695, 5.152, 19.319], [-17.747, 8.764, 18.728], [-19.369, 8.437, 16.725], [-17.85, 11.473, 19.836], [-19.773, 10.223, 20.861], [-18.612, 11.704, 17.043], [-14.806, 0.027, 17.267], [-13.804, 2.71, 19.962], [-15.112, 0.374, 19.728], [-13.592, 2.709, 17.173], [-15.692, 5.747, 16.826], [-13.334, 7.803, 20.052], [-15.233, 6.011, 19.348], [-12.764, 7.919, 17.227], [-16.144, 8.932, 16.717], [-13.479, 11.514, 20.09], [-15.023, 9.552, 20.505], [-13.149, 10.804, 17.205], [-12.375, 5.46, 17.31], [-9.666, 7.009, 19.635], [-11.408, 5.086, 19.684], [-9.325, 6.702, 16.088], [-9.972, 9.51, 17.284], [-9.632, 12.012, 19.964], [-11.312, 10.2, 20.395], [-10.068, 12.027, 17.243], [-8.265, 3.49, 17.002], [-5.838, 6.802, 19.466], [-7.829, 5.636, 20.516], [-6.025, 7.393, 16.024], [-5.946, -4.477, 15.265], [-9.128, -4.936, 15.219], [-12.579, -5.302, 15.231], [-0.067, -0.076, 15.129], [-3.307, -0.637, 15.206], [-6.284, -1.125, 15.205], [-9.614, -1.658, 14.933], [-13.008, -2.13, 15.244], [-15.975, -2.629, 15.208], [-3.702, 2.762, 15.372], [-6.667, 2.084, 15.199], [-10.136, 1.682, 15.063], [-13.345, 1.233, 15.226], [-16.657, 0.677, 15.259], [-7.375, 5.483, 15.124], [-10.584, 4.76, 15.221], [-15.232, 2.446, 13.52], [-10.555, -6.77, 13.557], [-1.892, 1.369, 13.586], [-9.294, 6.771, 13.437], [-4.559, -2.486, 13.526], [-7.76, -3.019, 13.491], [-11.037, -3.538, 13.497], [-14.249, -4.04, 13.499], [-5.515, 4.087, 13.56], [-5.033, 0.806, 13.491], [-8.232, 0.263, 13.479], [-11.535, -0.27, 13.487], [-14.744, -0.766, 13.537], [-17.928, -1.334, 13.427], [-8.729, 3.519, 13.543], [-12.007, 2.996, 13.481], [-16.58, 0.544, 11.876], [0.0, 0.0, 11.876], [-3.217, -0.544, 11.876], [-10.641, 4.894, 11.876], [-5.939, -4.351, 11.876], [-9.156, -4.894, 11.876], [-12.373, -5.438, 11.876], [-3.712, 2.719, 11.876], [-6.929, 2.175, 11.876], [-6.434, -1.088, 11.876], [-9.651, -1.632, 11.876], [-12.868, -2.175, 11.876], [-16.085, -2.719, 11.876], [-7.424, 5.438, 11.876], [-10.146, 1.632, 11.876], [-13.363, 1.088, 11.876], [-17.941, -1.36, 10.147], [-9.28, 6.798, 10.147], [-4.578, -2.447, 10.147], [-12.002, 2.991, 10.147], [-15.219, 2.447, 10.147], [-10.517, -6.798, 10.147], [-1.856, 1.36, 10.147], [-5.073, 0.816, 10.147], [-8.29, 0.272, 10.147], [-7.795, -2.991, 10.147], [-11.012, -3.535, 10.147], [-14.229, -4.079, 10.147], [-5.568, 4.079, 10.147], [-8.785, 3.535, 10.147], [-11.507, -0.272, 10.147], [-14.724, -0.816, 10.147], [-7.424, 5.438, 8.484], [-10.641, 4.894, 8.484], [-5.939, -4.351, 8.484], [-13.363, 1.088, 8.484], [-16.58, 0.544, 8.484], [0.0, 0.0, 8.484], [-3.217, -0.544, 8.484], [-6.434, -1.088, 8.484], [-9.651, -1.632, 8.484], [-9.156, -4.894, 8.484], [-12.373, -5.438, 8.484], [-3.712, 2.719, 8.484], [-6.929, 2.175, 8.484], [-10.146, 1.632, 8.484], [-12.868, -2.175, 8.484], [-16.085, -2.719, 8.484], [-8.785, 3.535, 7.0], [-12.002, 2.991, 7.0], [-15.219, 2.447, 7.0], [-14.724, -0.816, 7.0], [-17.941, -1.36, 7.0], [-9.28, 6.798, 7.0], [-4.578, -2.447, 7.0], [-7.795, -2.991, 7.0], [-11.012, -3.535, 7.0], [-10.517, -6.798, 7.0], [-1.856, 1.36, 7.0], [-5.073, 0.816, 7.0], [-8.29, 0.272, 7.0], [-11.507, -0.272, 7.0], [-14.229, -4.079, 7.0], [-5.568, 4.079, 7.0]]}, "structure_after_dft": {"cell_A": [[-7.919, 8.701, 0.0], [-11.878, -8.701, 0.0], [0.0, 0.0, 27.935]], "symbols": ["Sn", "Sn", "S", "S", "Sn", "Sn", "S", "S", "Sn", "Sn", "S", "S", "Sn", "Sn", "S", "S", "Sn", "Sn", "S", "S", "Sn", "Sn", "S", "S", "Sn", "Sn", "S", "S", "Sn", "Sn", "S", "S", "Sn", "Sn", "S", "S", "Sn", "Sn", "S", "S", "Nb", "Nb", "Nb", "Nb", "Nb", "Nb", "Nb", "Nb", "Nb", "Nb", "Nb", "Nb", "Nb", "Nb", "Nb", "Nb", "Nb", "Nb", "Nb", "Nb", "Nb", "Nb", "Nb", "Nb", "Nb", "Nb", "Nb", "Nb", "Nb", "Nb", "Nb", "Nb", "Nb", "Nb", "Nb", "Nb", "Nb", "Nb", "Nb", "Nb", "Nb", "Nb", "Nb", "Nb", "Nb", "Nb", "Nb", "Nb", "Nb", "Nb", "Nb", "Nb", "Nb", "Nb", "Nb", "Nb", "Nb", "Nb", "Nb", "Nb", "Nb", "Nb", "Nb", "Nb", "Nb", "Nb", "Nb", "Nb", "Nb", "Nb", "Nb", "Nb", "Nb", "Nb", "Nb", "Nb", "Nb", "Nb", "Nb", "Nb", "Nb", "Nb", "Nb", "Nb", "Nb", "Nb", "Nb", "Nb", "Nb", "Nb", "Nb", "Nb", "Nb", "Nb", "Nb", "Nb"], "positions_A": [[-25.23, 4.575, 17.249], [-21.926, 6.808, 20.182], [-23.994, 5.794, 21.067], [-22.407, 6.204, 17.309], [-18.973, 1.88, 16.914], [-17.359, 3.111, 19.891], [-19.401, 1.578, 19.529], [-16.61, 2.42, 17.301], [-18.961, 5.245, 16.722], [-17.402, 6.985, 20.485], [-18.861, 5.138, 19.278], [-17.803, 8.793, 18.697], [-19.397, 8.442, 16.705], [-17.947, 11.44, 19.873], [-19.871, 10.184, 20.865], [-18.629, 11.73, 17.042], [-14.777, -0.061, 17.177], [-13.887, 2.667, 19.955], [-15.208, 0.358, 19.613], [-13.602, 2.725, 17.185], [-15.737, 5.741, 16.781], [-13.452, 7.728, 20.033], [-15.375, 5.934, 19.312], [-12.798, 7.926, 17.284], [-16.177, 8.925, 16.7], [-13.278, 11.403, 20.039], [-15.049, 9.627, 20.097], [-13.153, 10.775, 17.17], [-12.436, 5.498, 17.205], [-9.532, 6.789, 19.252], [-11.491, 5.131, 19.574], [-9.36, 6.678, 16.102], [-9.983, 9.564, 17.189], [-9.56, 11.809, 20.002], [-11.194, 9.853, 20.069], [-10.036, 12.037, 17.282], [-8.332, 3.49, 16.857], [-5.91, 6.691, 19.5], [-7.895, 5.528, 20.562], [-6.005, 7.416, 16.063], [-5.997, -4.51, 15.238], [-9.135, -4.959, 15.165], [-12.616, -5.33, 15.195], [-0.071, -0.08, 15.142], [-3.362, -0.627, 15.182], [-6.306, -1.127, 15.15], [-9.648, -1.639, 14.92], [-13.032, -2.141, 15.171], [-15.965, -2.669, 15.183], [-3.715, 2.796, 15.354], [-6.671, 2.062, 15.165], [-10.147, 1.681, 15.031], [-13.352, 1.288, 15.224], [-16.666, 0.688, 15.213], [-7.385, 5.515, 15.119], [-10.603, 4.759, 15.164], [-15.236, 2.448, 13.492], [-10.555, -6.775, 13.53], [-1.899, 1.364, 13.571], [-9.309, 6.781, 13.449], [-4.58, -2.485, 13.498], [-7.783, -3.012, 13.456], [-11.055, -3.535, 13.461], [-14.254, -4.052, 13.471], [-5.531, 4.089, 13.531], [-5.037, 0.801, 13.465], [-8.25, 0.249, 13.444], [-11.527, -0.268, 13.461], [-14.734, -0.772, 13.514], [-17.923, -1.331, 13.452], [-8.733, 3.517, 13.516], [-12.016, 2.991, 13.467], [-16.58, 0.544, 11.898], [0.0, 0.0, 11.898], [-3.217, -0.544, 11.898], [-10.641, 4.894, 11.898], [-5.939, -4.351, 11.898], [-9.156, -4.894, 11.898], [-12.373, -5.438, 11.898], [-3.712, 2.719, 11.898], [-6.929, 2.175, 11.898], [-6.434, -1.088, 11.898], [-9.651, -1.632, 11.898], [-12.868, -2.175, 11.898], [-16.085, -2.719, 11.898], [-7.424, 5.438, 11.898], [-10.146, 1.632, 11.898], [-13.363, 1.088, 11.898], [-17.941, -1.36, 10.166], [-9.28, 6.798, 10.166], [-4.578, -2.447, 10.166], [-12.002, 2.991, 10.166], [-15.219, 2.447, 10.166], [-10.517, -6.798, 10.166], [-1.856, 1.36, 10.166], [-5.073, 0.816, 10.166], [-8.29, 0.272, 10.166], [-7.795, -2.991, 10.166], [-11.012, -3.535, 10.166], [-14.229, -4.079, 10.166], [-5.568, 4.079, 10.166], [-8.785, 3.535, 10.166], [-11.507, -0.272, 10.166], [-14.724, -0.816, 10.166], [-7.424, 5.438, 8.527], [-10.641, 4.894, 8.527], [-5.939, -4.351, 8.527], [-13.363, 1.088, 8.527], [-16.58, 0.544, 8.527], [0.0, 0.0, 8.527], [-3.217, -0.544, 8.527], [-6.434, -1.088, 8.527], [-9.651, -1.632, 8.527], [-9.156, -4.894, 8.527], [-12.373, -5.438, 8.527], [-3.712, 2.719, 8.527], [-6.929, 2.175, 8.527], [-10.146, 1.632, 8.527], [-12.868, -2.175, 8.527], [-16.085, -2.719, 8.527], [-8.785, 3.535, 7.072], [-12.002, 2.991, 7.072], [-15.219, 2.447, 7.072], [-14.724, -0.816, 7.072], [-17.941, -1.36, 7.072], [-9.28, 6.798, 7.072], [-4.578, -2.447, 7.072], [-7.795, -2.991, 7.072], [-11.012, -3.535, 7.072], [-10.517, -6.798, 7.072], [-1.856, 1.36, 7.072], [-5.073, 0.816, 7.072], [-8.29, 0.272, 7.072], [-11.507, -0.272, 7.072], [-14.229, -4.079, 7.072], [-5.568, 4.079, 7.072]]}}], "notes_on_the_results": {"notes": ["in the first cell, the atoms of the sheet's lowest plane lie from 1.52 to 2.08 Å over the contact's top plane, and the barriers are means over places that differ by up to 0.72 eV", "in the second cell, the atoms of the sheet's lowest plane lie from 1.54 to 2.09 Å over the contact's top plane, and the barriers are means over places that differ by up to 0.71 eV", "a bond in the sheet has changed by over 10%, so the barriers only say where the free sheet's edges would lie"]}, "run_times": ["starting structure from the learned potential PET-MAD, 2 runs (120 to 136 atoms): 140 to 144 s each on 16 vCPUs (AMD EPYC).", "r²SCAN+rVV10 relaxation in our DFT code, 2 runs (120 to 136 atoms): 975 to 1,294 s each on 60 vCPUs (AMD EPYC, Intel Xeon).", "r²SCAN+rVV10 single point in our DFT code, 2 runs (120 to 136 atoms): 346 to 360 s each on 60 vCPUs (AMD EPYC, Intel Xeon).", "r²SCAN+rVV10 single points on the whole and its two parts in our DFT code, 2 runs (120 to 136 atoms): 435 to 619 s each on 60 vCPUs (Intel Xeon)."]}